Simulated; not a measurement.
{"formula": "In3CrS6", "space_group": "R3", "property": "band gap", "method": {"name": "HSE06, without phonons or spin–orbit coupling", "program": "dft", "known_error": "In our tests on 44 magnetic insulators of 3d metals, HSE06 missed the measured gap, mostly an edge of absorption, by 0.7 eV on average, and was usually too wide."}, "notes": ["Whether the gap is direct is judged in the zone of the magnetic cell, which is twice as large as the crystal's primitive cell and folds its bands.", "HSE06 can open a false gap in a magnetic chalcogenide, pnictide or intermetallic compound of V, Cr, Fe, Co or Ni that is really a metal, or make a real gap far too wide: in one of our tests three times the measured one.", "HSE06 with spin–orbit coupling isn't set up here for magnets.", "Spin–orbit coupling, which is left out, may change this gap.", "The remaining notes are on the crystal's structure and ground state.", "r²SCAN can choose the wrong magnetic order, or give one to a crystal that really has none."], "structure": {"cell": {"a": 6.464, "c": 17.321}, "sites": [["In", "3a", 0, 0, 0], ["In", "3a", 0, 0, 0.2067], ["In", "3a", 0, 0, 0.4897], ["Cr", "3a", 0, 0, 0.6961], ["S", "9b", 0.0362, 0.3405, 0.7677], ["S", "9b", 0.0456, 0.6694, 0.2717]], "relaxed_in": "r²SCAN", "starting_structure": "a calculated one from the Alexandria database"}, "values": {"band_gap_eV": 2.24, "gap_type": "indirect", "least_direct_gap_eV": 2.36, "band_gap_with_spin_orbit_eV": null}, "ground_state": {"method": "r²SCAN", "program": "dft", "energy_above_hull_meV_per_atom": 40, "band_gap_eV": 1.62, "magnetic_order": "antiferromagnetic"}, "run_times": {"this_property": ["HSE06 single point with band energies (20 atoms, 18 k-points, bands at 9 k-points, spin-polarised): 2.0 min on 16 vCPUs (AMD EPYC)."]}}